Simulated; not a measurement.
{"subject": "Segregation of Ni in place of Al to the Σ3 (111)[1-10] symmetric tilt boundary of RuAl (CsCl type)", "series": ["Guests in place of Al at the Σ3 (111)[1-10] symmetric tilt boundary of RuAl (CsCl type), in which the guest changes", "Ni in place of Al at the grain boundaries of RuAl (CsCl type), in which the boundary changes"], "method": "Plane-wave PAW r²SCAN, at a cutoff of 480 eV, with no spin–orbit coupling, zero-point energy or entropy. The periodic cell has 112 sites and one guest for every 0.62 nm² of the boundary, 8.4 Å from its images. Its size is fixed, and its second boundary, whose atoms are held, is 12.5 Å away. The learned potential PET-MAD proposed forms at the boundary from 24 starts. r²SCAN relaxed 3 of those forms, mostly the likeliest to be lowest. The perfect crystal, in a cell of 128 sites, was searched likewise. Throughout, the perfect crystal included, the guest replaces one Al atom. It may prefer another sort of site, which isn't compared here. A guest beside a vacancy wasn't tried, and a large one may lie lower there. Relaxations ran to 0.015 eV/Å, looser than the program's default, on 6 k-points with a Gaussian smearing of 0.25 eV. Each energy is a single point on 39 k-points, at a smearing of 0.15 eV, with a search for lower electronic states, extrapolated to no smearing. In those the program solves a few k-points and interpolates to the rest, which isn't its default, and the search's trials take a coarser mesh. The other cells' meshes are about as dense. The other methods are such single points on r²SCAN's lowest structures, scaled to their own volume of RuAl: PBEsol (360 eV, lengths × 0.9975) and RPBE (360 eV, lengths × 1.0131). Neighbours are an element's atoms up to 1.25 times as far as its nearest. A segregation energy is a form's energy less that of the guest's lowest form in the perfect crystal, so a negative one means that the boundary binds it. Whether the guest would dissolve or precipitate isn't tested.", "known_errors": "In our tests on 6 cases in conducting compounds, twice the area moved the lowest segregation energy by 0.03 eV on average (3% of the mean size, and at most 0.05 eV), and the change in the work of separation by 0.02 eV on average (2% of the mean size, and at most 0.03 eV). Harder searches on other potentials found a form over 0.05 eV lower, in the bulk or at the boundary, in 1 of 20 random cases, and on the faces in 1 of 20. The wider cells were of NiAl, RuAl and TiN, the searches were in those, ZrN and TaN, and neither had a silicide or an antisite.", "lab_check": "Too few measurements could be compared to pass or fail our segregation energies in conducting compounds. Against the only one, a loosely measured free energy in NiAl, r²SCAN bound the guest too strongly, by 438% of the measured size.", "clean_boundary": {"method": "r²SCAN", "crystal": "CsCl type", "sigma": 3, "disorientation_deg": 60.0, "energy_J_m2": 1.557, "excess_volume_A": 0.43, "roomiest_hole_radius_A": 2.08, "roomiest_hole_radius_in_the_bulk_A": 1.67, "repeat_in_coincidence_cells": 1, "found_by": "A search of 1,140 trials on interatomic potentials, ranked by the learned PET-MAD, varied the grains' slide, the boundary's number of atoms and its repeat, at the crystal's composition. r²SCAN relaxed the lowest candidates, and this is the lowest of those that ended soundly, or the simplest that ties with it."}, "in_the_perfect_crystal": [{"form": "in place of Al", "r²SCAN": {"site_without_the_guest": {"neighbours": "8 Ru at a mean 2.58 Å and 6 Al at a mean 2.98 Å", "Voronoi_volume_A3": 13.3}, "guest_to_neighbours_A": {"Ru": [2.54, 2.54, 2.54, 2.54, 2.54, 2.54, 2.55, 2.55], "Al": [2.99, 2.99, 2.99, 2.99, 2.99, 2.99]}, "guest_Voronoi_volume_A3": 12.8, "largest_move_of_the_host_A": 0.04, "guest_Bader_charge_e": 0.06, "guest_Hirshfeld_moment_muB": 0.0}, "PBEsol": {"guest_Hirshfeld_moment_muB": 0.0}, "RPBE": {"guest_Hirshfeld_moment_muB": 0.0}}], "at_the_boundary": [{"form": "in place of Al, 2.0 Å from the plane (the tightest site)", "such_places_per_nm2": 12.98, "r²SCAN": {"site_without_the_guest": {"neighbours": "7 Ru at a mean 2.54 Å and 6 Al at a mean 3.08 Å", "Voronoi_volume_A3": 14.4}, "guest_to_neighbours_A": {"Ru": [2.47, 2.48, 2.48, 2.54, 2.54, 2.54, 2.59], "Al": [3.04, 3.04, 3.05, 3.08, 3.08, 3.08, 3.79]}, "guest_Voronoi_volume_A3": 14.0, "largest_move_of_the_host_A": 0.06, "guest_Bader_charge_e": 0.04, "guest_Hirshfeld_moment_muB": 0.2, "segregation_energy_eV": -0.32}, "PBEsol": {"guest_Hirshfeld_moment_muB": 0.0}, "RPBE": {"guest_Hirshfeld_moment_muB": 0.0}}, {"form": "in place of Al, on the plane (the roomiest site)", "such_places_per_nm2": 6.49, "r²SCAN": {"site_without_the_guest": {"neighbours": "8 Ru at a mean 2.68 Å and 6 Al at a mean 3.12 Å", "Voronoi_volume_A3": 15.8}, "guest_to_neighbours_A": {"Ru": [2.63, 2.63, 2.63, 2.63, 2.64, 2.64, 2.65, 2.65], "Al": [3.13, 3.13, 3.13, 3.13, 3.13, 3.13]}, "guest_Voronoi_volume_A3": 15.4, "largest_move_of_the_host_A": 0.07, "guest_Bader_charge_e": 0.03, "guest_Hirshfeld_moment_muB": 0.0, "segregation_energy_eV": -0.22}}], "lowest_form": {"segregation_energy_eV": {"r²SCAN": -0.32, "PBEsol": -0.34, "RPBE": -0.31}, "agreement": "The methods agree on the sign. In r²SCAN, PBEsol and RPBE the boundary binds the guest. They span 0.03 eV, or 9% of the largest."}, "structure": {"about": "The lowest form at the boundary, relaxed in r²SCAN, in Å, from the guest outwards. The boundary is normal to z.", "cell": [[8.437, 0.0, 0.0], [4.219, 7.307, 0.0], [0.0, 0.0, 24.968]], "atoms": "Ni 0.00 0.00 0.00; Ru 0.00 2.38 0.68; Ru 2.06 -1.19 0.68; Ru -2.06 -1.19 0.68; Ru 2.09 1.21 -0.76; Ru -2.09 1.21 -0.76; Ru 0.00 -2.42 -0.76; Ru 0.00 0.00 -2.59; Al 2.09 1.21 1.84; Al -2.10 1.21 1.84; Al 0.00 -2.42 1.84; Al 2.11 -1.22 -1.89; Al 0.00 2.44 -1.89; Al -2.11 -1.22 -1.89; Al 0.00 0.00 3.79; Ru 0.00 2.44 3.00; Ru 2.11 -1.22 3.00; Ru -2.12 -1.22 3.00; Al -4.22 -0.01 -0.09; Al -2.12 -3.65 -0.09; Al 2.10 1.22 -3.50; Al 0.00 -2.43 -3.50; Al -2.11 1.22 -3.50; Ru 4.22 2.43 0.70; Ru -4.22 -2.44 -0.76; Ru 4.22 0.01 -2.62; Ru 2.11 3.65 -2.63; Ru 0.00 2.43 -4.38; Ru 2.10 -1.22 -4.38; Ru -2.10 -1.22 -4.38; Ru 2.11 1.22 4.46; Ru -2.11 1.21 4.46; Ru 0.00 -2.43 4.46; Al -4.22 -2.44 1.82; Al 4.22 2.44 -1.88; Al 0.00 0.00 -5.26; Al 2.11 3.65 3.81; Al 4.22 0.00 3.81; Ru 4.22 2.43 3.02; Al -4.22 -2.44 -3.50; Al 2.11 -1.22 5.60; Al 0.00 2.44 5.60; Al -2.11 -1.22 5.60; Ru 0.00 0.00 6.34; Ru 4.22 2.43 -4.38; Ru 2.11 1.22 -6.13; Ru -2.11 1.22 -6.13; Ru 0.00 -2.44 -6.13; Ru -4.22 -2.44 4.45; Al 2.11 3.65 -5.26; Al -2.11 3.65 -5.26; Al -4.22 0.00 -5.26; Al 0.00 2.43 -6.87; Al 2.11 -1.22 -6.87; Al -2.11 -1.22 -6.87; Al -6.32 -3.65 -0.09; Al 4.22 2.44 5.61; Al 2.11 1.22 7.21; Al 0.00 -2.44 7.21; Al -2.11 1.22 7.21; Ru 4.22 0.00 6.34; Ru 2.11 3.65 6.34; Ru 2.11 -3.65 6.34; Ru 6.32 3.65 -2.63; Ru -4.22 -2.44 -6.13; Ru 0.00 0.00 -8.01; Al 6.32 3.65 3.81; Al 4.22 2.43 -6.87; Ru 0.00 2.43 8.09; Ru 2.11 -1.22 8.09; Ru -2.11 -1.22 8.09; Al -4.22 -2.44 7.21; Al 0.00 0.00 8.97; Al 2.11 1.22 -8.67; Al -2.11 1.22 -8.67; Al 0.00 -2.44 -8.67; Ru 2.11 3.65 -8.01; Ru 4.22 0.00 -8.01; Ru -2.11 3.65 -8.01; Ru 4.22 2.43 8.10; Ru 0.00 2.43 -9.47; Ru 2.11 -1.22 -9.47; Ru -2.11 -1.22 -9.47; Al 2.11 3.65 8.97; Al 4.22 0.00 8.97; Al -4.22 -2.44 -8.67; Ru 2.11 1.21 9.85; Ru -2.11 1.21 9.85; Ru 0.00 -2.44 9.85; Al 0.00 0.00 -10.63; Ru 4.22 2.43 -9.47; Al 0.00 2.43 10.59; Al 2.11 -1.22 10.59; Al -2.11 -1.22 10.59; Ru -4.22 -2.44 9.85; Al 2.11 3.65 -10.63; Al 4.22 0.00 -10.63; Al 6.33 3.65 8.97; Al 4.22 2.43 10.59; Ru 0.00 0.00 11.73; Ru 0.00 2.43 -11.79; Ru 2.11 -1.22 -11.79; Ru -2.11 -1.22 -11.79; Ru 2.11 3.65 11.73; Ru 4.22 0.00 11.73; Al 2.11 1.22 12.38; Al -2.11 1.22 12.38; Al 0.00 -2.44 12.38; Ru 4.22 2.43 -11.79; Al 6.33 3.65 -10.63; Al -4.22 -2.44 12.38; Ru 6.33 3.65 11.73"}, "run_times": ["relaxations with the learned potential PET-MAD, which propose the guest's sites, 2 runs (112 to 128 atoms): 35 to 91 s each on 16 vCPUs (AMD EPYC, Intel Xeon).", "r²SCAN relaxation, 7 runs (112 to 128 atoms): 106 to 2,062 s each on 8 vCPUs (AMD EPYC, Intel Xeon).", "r²SCAN single point, with a search for lower electronic states, in the DFT code (128 atoms): 36 s on one H200.", "r²SCAN single point, with a search for lower electronic states, in the DFT code, 3 runs (112 to 128 atoms): 507 to 1,239 s each on 16 vCPUs (AMD EPYC, AMD EPYC 9755, Intel Xeon).", "PBEsol stresses of the perfect crystal, for its lattice, in the DFT code (2 atoms): 5 s on 16 vCPUs (AMD EPYC).", "PBEsol single point, with a search for lower electronic states, in the DFT code, 2 runs (128 atoms): 79 to 164 s each on 16 vCPUs (Intel Xeon).", "RPBE stresses of the perfect crystal, for its lattice, in the DFT code (2 atoms): 5 s on 16 vCPUs (AMD EPYC).", "RPBE single point, with a search for lower electronic states, in the DFT code, 2 runs (128 atoms): 94 to 144 s each on 16 vCPUs (AMD EPYC, Intel Xeon).", "r²SCAN single point, with a search for lower electronic states, in the DFT code (112 atoms): 1,107 s on 8 vCPUs (Intel Xeon).", "PBEsol single point, with a search for lower electronic states, in the DFT code (112 atoms): 18 s on one H100.", "PBEsol single point, with a search for lower electronic states, in the DFT code (112 atoms): 245 s on 8 vCPUs (AMD EPYC).", "RPBE single point, with a search for lower electronic states, in the DFT code (112 atoms): 19 s on one H100.", "RPBE single point, with a search for lower electronic states, in the DFT code (112 atoms): 356 s on 8 vCPUs (Intel Xeon)."]}